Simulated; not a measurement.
{"formula": "BaIn2O4", "space_group": "P2_1/c", "property": "the gap in a hybrid made for molecules, with unscreened exchange at long range", "method": {"name": "a long-range corrected hybrid, starting from the crystal as relaxed in r²SCAN", "program": "dft", "settings": {"hybrid": "CAM-B3LYP"}, "run_in": "CAM-B3LYP", "as_run": ["The DFT code calculated the crystal as relaxed in r²SCAN, with no atom moved, in CAM-B3LYP, which has 19% exact exchange at short range and 65% at long range, with parameters fitted to molecules."], "in_general": "CAM-B3LYP (Yanai et al., 2004) and LC-ωPBE (Vydrov and Scuseria, 2006) lack a crystal's screening. Spin–orbit coupling and zero-point motion are left out. Allowing for those, in our tests CAM-B3LYP's gaps were 1 to 3 eV too wide in semiconductors and main-group oxides, and LC-ωPBE's 4 to 5, reaching 5 and 7 with partly filled d shells. CAM-B3LYP was within about 1 eV in alkali halides and alkaline-earth fluorides. The DFT code gives the levels and the moments. Our own scripts find the band edges, taking levels between the k-mesh's points from a like hybrid of shorter range."}, "notes": ["The DFT code calculated the crystal as relaxed in r²SCAN, with no atom moved, in CAM-B3LYP, which has 19% exact exchange at short range and 65% at long range, with parameters fitted to molecules."], "values": {"band_gap_by_CAM-B3LYP_in_eV": 5.64}, "structure": {"cell": {"a": 10.424, "b": 5.847, "c": 14.478, "beta": 110.06}, "sites": [["Ba", "4e", 0.0799, 0.2438, 0.4384], ["Ba", "4e", 0.2461, 0.7436, 0.3092], ["In", "4e", 0.0821, 0.2433, 0.1864], ["In", "4e", 0.2729, 0.7496, 0.5701], ["In", "4e", 0.3784, 0.2457, 0.6929], ["In", "4e", 0.4445, 0.2462, 0.4462], ["O", "4e", 0.0089, 0.0175, 0.2677], ["O", "4e", 0.0914, 0.6948, 0.4463], ["O", "4e", 0.1881, 0.0419, 0.6149], ["O", "4e", 0.2155, 0.5069, 0.6543], ["O", "4e", 0.2833, 0.2025, 0.8168], ["O", "4e", 0.367, 0.5755, 0.9803], ["O", "4e", 0.419, 0.0523, 0.065], ["O", "4e", 0.4614, 0.5958, 0.1917]], "relaxed_in": "r²SCAN", "starting_structure": "a calculated one from the Materials Project"}, "notes_on_the_results": {"notes": ["Band gap (CAM-B3LYP): 5.64 eV, direct, at Γ. r²SCAN's own gap is 1.86 eV, and direct."]}, "run_times": {"this_calculation": ["CAM-B3LYP single point (56 atoms, 12 k-points): 4.4 min on 32 vCPUs (AMD EPYC).", "The DFT code, double-range-separated hybrid single point with band energies (56 atoms, 12 k-points, bands at 7 k-points): 6.3 min on 32 vCPUs (AMD EPYC).", "Together these used 5.7 vCPU-hours."]}}